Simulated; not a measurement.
{"formula": "C19H16FN3O", "space_group": "P-1", "property": "orbital make-up of the electronic states", "method": {"name": "r²SCAN+rVV10, with Löwdin's projections of the states", "program": "our DFT code", "known_error": "In our tests on 61 crystals, our DFT code and VASP agreed within 0.05 eV on a centre and 1 point on a share nine times in ten, but another choice of orbitals often changes a share by 10 to 60% of itself, and typically moves a centre by 0.1 eV, or by 0.3 for an early metal's d and 0.7 for a metal's p."}, "notes": ["Our DFT code projects the states on free atoms' orbitals, made orthogonal by Löwdin's method, and our own script averages over energy, so counts and shares are approximate.", "A shell's centre is the mean energy of the middle 80% of its filled states, over all its element's atoms, and its marks are the means around their 10% and 90% points. Its count includes its share of the bonds, so a formally empty shell has one too.", "What a shell has below the lowest energy that is counted, as in the 2s bands of N, O and F, is left out, so its count can be short.", "Energies are from the valence-band top, and states are counted down to −12 eV. A shell may have gaps between its marks, so its centre is a mean and needn't be a level. Weight in a distant band can pull a mark far out, and the centre too.", "The shares of the highest filled and the lowest empty state are means over any states that are degenerate with them. Those within 0.3 eV can differ, since a flatter band nearby can outweigh that state.", "The rest of the states lies in shells that aren't named, such as most elements' outer s, or in no orbital, as between the atoms.", "The remaining notes are on the crystal's structure and ground state.", "In a crystal of molecules, the gap in r²SCAN+rVV10 was typically 35 to 45% narrower than by G₀W₀ in our tests."], "structure": {"cell": {"a": 6.216, "b": 10.277, "c": 11.816, "alpha": 100.93, "beta": 93.27, "gamma": 92.8}, "sites": [["C", "2i", 0.008, 0.1729, 0.4386], ["C", "2i", -0.0085, 0.6051, 0.8717], ["C", "2i", 0.0326, 0.1813, 0.5539], ["C", "2i", 0.0318, 0.5578, 0.7573], ["C", "2i", 0.0961, 0.1119, 0.2363], ["C", "2i", 0.0987, 0.766, 0.2482], ["C", "2i", 0.1404, 0.7728, 0.3723], ["C", "2i", 0.1591, 0.1243, 0.3541], ["C", "2i", 0.1546, 0.6775, 0.9462], ["C", "2i", 0.2304, 0.0609, 0.1512], ["C", "2i", 0.2278, 0.713, 0.1606], ["C", "2i", 0.2338, 0.58, 0.7162], ["C", "2i", 0.2829, 0.5227, 0.595], ["C", "2i", 0.3644, 0.0849, 0.3852], ["C", "2i", 0.3555, 0.7054, 0.9068], ["C", "2i", 0.3929, 0.6562, 0.7924], ["C", "2i", 0.4283, 0.0205, 0.1862], ["C", "2i", 0.4359, 0.651, 0.1656], ["C", "2i", 0.4987, 0.0317, 0.3014], ["H", "2i", 0.062, 0.858, 0.7884], ["H", "2i", 0.0955, 0.4985, 0.3012], ["H", "2i", 0.1647, 0.4129, 0.096], ["H", "2i", 0.1441, 0.797, 0.5954], ["H", "2i", 0.1789, 0.1547, 0.596], ["H", "2i", 0.1423, 0.4674, 0.5464], ["H", "2i", 0.1845, 0.0529, 0.0601], ["H", "2i", 0.3367, 0.6003, 0.5493], ["H", "2i", 0.3439, 1.0017, 0.6779], ["H", "2i", 0.4117, 0.4536, 0.5945], ["H", "2i", 0.42, 0.0975, 0.4753], ["H", "2i", 0.4308, 0.2736, 0.8097], ["H", "2i", 0.4673, 0.5899, 0.0829], ["H", "2i", 0.4369, 0.5913, 0.2326], ["H", "2i", 0.48, 0.7652, 0.9645], ["H", "2i", 0.4505, 0.3223, 0.2386], ["O", "2i", 0.3143, 0.7383, 0.4096], ["N", "2i", 0.0804, 0.2204, 0.9116], ["N", "2i", 0.0851, 0.1955, 0.8007], ["N", "2i", 0.1113, 0.7234, 0.0631], ["F", "2i", 0.4389, 0.0312, 0.8943]], "relaxed_in": "r²SCAN+rVV10", "starting_structure": "a measured one from the Crystallography Open Database"}, "values": {"filled_shells": {"C 2p": {"electrons_per_atom": 2.8, "centre_eV": -4.7, "lower_mark_eV": -9.3, "upper_mark_eV": -0.9}, "H 1s": {"electrons_per_atom": 0.7, "centre_eV": -5.32, "lower_mark_eV": -9.5, "upper_mark_eV": -2.9}, "O 2p": {"electrons_per_atom": 4.6, "centre_eV": -2.77, "lower_mark_eV": -6.1, "upper_mark_eV": -0.3}, "N 2p": {"electrons_per_atom": 3.1, "centre_eV": -4.46, "lower_mark_eV": -9.9, "upper_mark_eV": -1.0}, "F 2p": {"electrons_per_atom": 5.3, "centre_eV": -5.81, "lower_mark_eV": -9.0, "upper_mark_eV": -3.0}}, "shares_within_0.3_eV_of_the_valence_band_top_percent": {"C 2p": 67, "O 2p": 23, "N 2p": 3, "F 2p": 3, "H 1s": 1, "the rest": 2}, "shares_within_0.3_eV_of_the_conduction_band_bottom_percent": {"C 2p": 76, "O 2p": 14, "N 2p": 5, "F 2p": 1, "H 1s": 1, "the rest": 3}, "shares_of_the_highest_filled_state_percent": {"C 2p": 88, "F 2p": 5, "O 2p": 4, "N 2p": 2, "the rest": 1}, "shares_of_the_lowest_empty_state_percent": {"C 2p": 75, "O 2p": 15, "N 2p": 5, "F 2p": 1, "H 1s": 1, "the rest": 3}}, "ground_state": {"method": "r²SCAN+rVV10", "program": "our DFT code", "energy_above_hull_meV_per_atom": 255, "magnetic_order": "none"}, "notes_on_the_results": {"notes": ["The remaining notes are on the crystal's structure and ground state.", "Its volume ends 8% smaller than in the measured structure from which it began. The calculation leaves out thermal and zero-point expansion."]}, "run_times": {"this_property": ["Our DFT code, r²SCAN+rVV10 single point with density of states (80 atoms, 36 k-points, 270-point k-mesh for the density of states): 2.5 min on 16 vCPUs (AMD EPYC)."]}}